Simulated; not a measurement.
{"formula": "KCeSe4", "space_group": "P4/nbm", "property": "relaxed structure and formation energy", "method": {"name": "r²SCAN+rVV10", "program": "dft", "known_error": "On compounds with a large volume per atom in our tests, it missed measured formation enthalpies by 0.06 eV per atom and volumes by 1.7% on average."}, "notes": ["A learned potential took the relaxation's first steps, and DFT finished it. No distortion of lower symmetry was looked for, except any that an order of spins or orbitals brings, so the crystal may be unstable against one.", "The hull is built from a list of measured and predicted phases of these elements, in the same method. Most of those were relaxed by a learned potential and then loosely by DFT, which in a few left the potential's cell as it was.", "The formation energy is relative to bcc K, fcc Ce and trigonal Se.", "Our list of phases has no other structure of this formula, so none was compared.", "r²SCAN leaves the 4f electron of trivalent Ce at the Fermi level, which can make an insulator a metal. A partly filled 4f shell has several states in r²SCAN, and a calculation can end in one that is up to 0.1 eV per atom above the lowest.", "Its gap is called direct or indirect in the zone of the magnetic cell, which is twice as large as the crystal's primitive cell and folds its bands.", "Beside the open 4f shell of trivalent Ce, Eu or Yb, the gap in r²SCAN+rVV10 usually opens at the 4f levels, and was 4 to 8 times too narrow in our tests on five oxides.", "r²SCAN+rVV10 can choose the wrong magnetic order, or give one to a crystal that really has none.", "The moment on Ce is the spin alone, without the orbital moment, which opposes the spin and is usually larger."], "caution": "Some of these results are doubtful; see the notes after them.", "values": {"formation_energy_eV_per_atom": -1.365, "energy_above_hull_meV_per_atom": 21, "cohesive_energy_eV_per_atom": 4.04, "band_gap_eV": 0.69, "gap_is_direct": false, "least_direct_gap_eV": 0.72, "density_g_per_cm3": 4.91, "volume_Å3_per_atom": 27.9, "magnetic_order": "antiferromagnetic", "kind_of_order_is_decided_in_this_method": false, "net_moment_μB_per_formula_unit": 0.0, "dimensions_of_bonding": 3, "is_polar": false, "nearest_neighbours_Å": {"Se–Se": 2.4, "Ce–Se": 3.07, "K–Se": 3.41}, "neighbours": {"K": "8 Se at 3.41 Å", "Ce": "8 Se at 3.07 Å [CeSe₈ square antiprism]", "Se": "1 Se at 2.40 Å, 2 Ce at 3.07 Å and 2 K at 3.41 Å"}, "lowest_mixture_of_other_formulas": [{"formula": "KCe2Se6", "space_group": "Immm", "share_of_atoms": 0.75, "formation_energy_eV_per_atom": -1.58, "structure_is_by_analogy": true}, {"formula": "K2Se5", "space_group": "C2/m", "share_of_atoms": 0.146, "formation_energy_eV_per_atom": -0.697, "structure_is_from": "Alexandria"}, {"formula": "K2Se3", "space_group": "Cmc2_1", "share_of_atoms": 0.104, "formation_energy_eV_per_atom": -0.957, "structure_is_from": "the Materials Project"}], "energy_above_that_mixture_meV_per_atom": 21}, "measured": ["The measured optical gap is 1.54 eV, at an unstated temperature, by UV-vis reflectance, taken here to be of the form with space group P4/nbm (Sutorik and Kanatzidis).", "Measured: band gap 1.59 eV."], "structure": {"origin_choice": 2, "cell": {"a": 6.372, "c": 8.245}, "sites": [["K", "2a", 0.25, 0.25, 0], ["Ce", "2b", 0.25, 0.25, 0.5], ["Se", "8m", 0.1169, 0.8831, 0.2827]], "relaxed_in": "r²SCAN+rVV10", "before_relaxation": {"source": "a calculated one from the Materials Project", "space_group": "P4/nbm", "origin_choice": 2, "cell": {"a": 6.404, "c": 8.379}, "sites": [["K", "2a", 0.25, 0.25, 0], ["Ce", "2b", 0.25, 0.25, 0.5], ["Se", "8m", 0.1173, 0.8827, 0.2859]]}}, "notes_on_the_results": {"notes": ["Through its 8 Se, Ce shares edges with 4 Ce. That count leaves out K.", "The relaxed crystal is itself among the listed phases, one from the Materials Project, and the Materials Project or the COD lists a sample in its space group.", "The magnetic order is undecided, since the lowest states are too close to rank with confidence.", "The gap depends on the order: in r²SCAN+rVV10 and on the same k-points, another state, with a net moment of 1.0 μB per formula unit, has a gap that is 0.16 eV narrower."]}, "run_times": {"relaxation_and_ground_state": ["r²SCAN+rVV10 single point, 5 runs (12 atoms): from 22 s (64 k-points, light settings) to 92 s (108 k-points, spin-polarised) on 4 vCPUs (AMD EPYC), summing to 4.8 min.", "r²SCAN+rVV10 single point, 8 runs (spin-polarised): from 32 s (24 atoms, 32 k-points, light settings) to 21 min (24 atoms, 4×4×4 k-mesh) on 16 vCPUs, summing to 31 min.", "r²SCAN+rVV10 relaxation (12 atoms, 108 k-points, spin-polarised, 7 steps): 1.8 min on 16 vCPUs (AMD EPYC).", "r²SCAN+rVV10 single point with band energies, 4 runs (24 atoms, 4×4×4 k-mesh, spin-polarised): from 16 min (bands at 60 k-points) to 17 min (bands at 15 k-points) on 16 vCPUs (AMD EPYC), summing to 67 min.", "Together these used 27 vCPU-hours."]}}